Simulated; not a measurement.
{"formula": "Zr4Al3", "space_group": "P6/mmm", "property": "relaxed structure and formation energy", "method": {"name": "r²SCAN", "program": "dft", "known_error": "On alloys and other crystals with few anions or none in our tests, it missed measured formation enthalpies by 0.05 eV per atom and volumes by 1.5% on average."}, "notes": ["A learned potential took the relaxation's first steps, and DFT finished it. No distortion of lower symmetry was looked for, except any that an order of spins or orbitals brings, so the crystal may be unstable against one.", "The hull is built from a list of measured and predicted phases of these elements, in the same method. Most of those were relaxed by a learned potential and then loosely by DFT, which in a few left the potential's cell as it was.", "In our tests the cohesive energies of 22 transition metals missed by 0.4 eV per atom on average, and a compound carries its elements' errors in proportion.", "The states at the Fermi level are averaged over about 0.1 eV.", "A label such as Zr1 counts that element's sites, in the structure's order.", "The formation energy is relative to ω-Zr (lower in r²SCAN than its usual form) and fcc Al.", "Our list of phases has no other structure of this formula, so none was compared."], "values": {"formation_energy_eV_per_atom": -0.512, "energy_above_hull_meV_per_atom": 0, "cohesive_energy_eV_per_atom": 5.3, "band_gap_eV": 0.0, "states_at_fermi_level_per_eV_per_atom": 0.47, "unenhanced_sommerfeld_coefficient_mJ_per_K2_per_mol_of_atoms": 1.1, "density_g_per_cm3": 5.36, "volume_Å3_per_atom": 19.75, "magnetic_order": "none", "dimensions_of_bonding": 3, "is_polar": false, "nearest_neighbours_Å": {"Zr–Zr": 2.58, "Al–Al": 2.72, "Zr–Al": 3.06}, "neighbours": {"Zr1": "6 Al at 3.12 Å and 9 Zr (3 at 3.14 and 6 at 3.40 Å)", "Zr2": "8 Zr (1 at 2.58, 1 at 2.81 and 6 at 3.40 Å) and 6 Al at 3.06 Å", "Al": "4 Al at 2.72 Å and 8 Zr (4 at 3.06 and 4 at 3.12 Å) [icosahedron]"}, "lowest_mixture_of_other_formulas": [{"formula": "Zr5Al3", "space_group": "I4/mcm", "share_of_atoms": 0.672, "formation_energy_eV_per_atom": -0.428, "structure_is_from": "the Materials Project"}, {"formula": "Zr6Al7", "space_group": "R-3m", "share_of_atoms": 0.328, "formation_energy_eV_per_atom": -0.558, "structure_is_by_analogy": true}], "energy_above_that_mixture_meV_per_atom": -41}, "measured": ["Measured: band gap 0 eV (metallic, no gap).", "Measured: density 5.3 g/cm³ (given as specific gravity).", "Measured: density 5.3 g/cm³.", "Measured: density 5.372 g/cm³ (X-ray density)."], "structure": {"cell": {"a": 5.441, "c": 5.392}, "sites": [["Zr", "2c", "1/3", "2/3", 0], ["Zr", "2e", 0, 0, 0.2391], ["Al", "3g", 0.5, 0, 0.5]], "relaxed_in": "r²SCAN", "before_relaxation": {"source": "a calculated one from the Materials Project", "space_group": "P6/mmm", "cell": {"a": 5.438, "c": 5.398}, "sites": [["Zr", "2c", "1/3", "2/3", 0], ["Zr", "2e", 0, 0, 0.2397], ["Al", "3g", 0.5, 0, 0.5]]}}, "notes_on_the_results": {"notes": ["The relaxed crystal is itself among the listed phases, one from the Materials Project, and the Materials Project or the COD lists a sample in its space group.", "No lower state came from starting with parallel or opposed spins."]}, "run_times": {"relaxation_and_ground_state": ["r²SCAN single point, 11 runs: from 2 s (7 atoms, 7×7×7 k-mesh, light settings) to 45 s (7 atoms, 7×7×7 k-mesh, spin-polarised, light settings) on 4 vCPUs, summing to 2.5 min.", "r²SCAN single point (14 atoms, 196 k-points, spin-polarised, light settings): 28 s on 16 vCPUs (AMD EPYC).", "r²SCAN relaxation (7 atoms, 7×7×7 k-mesh, 5 steps): 12 s on 4 vCPUs (AMD EPYC).", "r²SCAN single point with band energies (7 atoms, 392 k-points, bands at 133 k-points): 8 s on 4 vCPUs (AMD EPYC).", "Together these used 19 vCPU-minutes."]}}